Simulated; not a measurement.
{"formula": "Rb2HgTiS4", "space_group": "Fddd", "property": "spin–orbit splittings at the band edges", "method": {"name": "r²SCAN with spin–orbit coupling", "program": "dft", "known_error": "In our tests on 11 semiconductors with no atom heavier than tellurium, r²SCAN's split-off energies were typically 5% under the measured ones (in Carrier and Wei, arXiv:cond-mat/0403409), while its gaps are usually too narrow, and its spin splittings have had only one test against measurement (Sakano et al., arXiv:1205.3005)."}, "notes": ["The bands, and so the gap, were made self-consistent with spin–orbit coupling, with no atom moved.", "The crystal has an inversion, which with time reversal keeps every level twofold, so no band's spins are split.", "Coordinates of k are in the reciprocal axes of the conventional cell.", "The remaining notes are on the crystal's structure and ground state.", "The gap in r²SCAN+rVV10 is typically 20 to 30% too narrow, by our tests."], "structure": {"origin_choice": 2, "cell": {"a": 5.889, "b": 13.465, "c": 23.457}, "sites": [["Rb", "16g", 0.125, 0.125, 0.3029], ["Hg", "8a", 0.125, 0.125, 0.125], ["Ti", "8b", 0.125, 0.125, 0.625], ["S", "32h", 0.0918, 0.2739, 0.8189]], "relaxed_in": "r²SCAN+rVV10", "starting_structure": "a calculated one from the Alexandria database"}, "values": {"r²SCAN_gap_without_the_coupling_eV": 2.31, "r²SCAN_gap_with_the_coupling_eV": 2.3, "valence_top_at": "near k = (0.55, 0.01, 0.01)", "conduction_bottom_at": "Γ", "valence_spin_splitting_meV": 0, "valence_spin_splitting_coefficient_α_eV_Å": 0, "conduction_spin_splitting_meV": 0, "conduction_spin_splitting_coefficient_α_eV_Å": 0}, "ground_state": {"method": "r²SCAN+rVV10", "program": "dft", "energy_above_hull_meV_per_atom": 50, "magnetic_order": "none"}, "notes_on_the_results": {"notes": ["Without the coupling, neither edge is a threefold level that lies clear of the other bands, so no split-off energy is given."]}, "run_times": {"this_property": ["r²SCAN single point, 2 runs (16 atoms): 14 s (20 k-points) and 34 s (120 k-points) on 4 vCPUs (Intel Xeon).", "r²SCAN single point with band energies, 3 runs (16 atoms, 20 k-points): from 6 s (bands at 42 k-points) to 21 s (bands at 64 k-points) on 16 vCPUs, summing to 38 s.", "r²SCAN+SOC single point with band energies (16 atoms, 20 k-points, with a search for the band edges over many further k-points): 27 s on 16 vCPUs (Intel Xeon).", "Together these used 21 vCPU-minutes."]}}